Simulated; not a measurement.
{"title": "The residual resistivity of RhSi (MnP type) with N on sites of Rh, 6.0 for each 100 of all its sites, which is 12% of its Rh sites", "composition, at.%": {"Si": 50.0, "Rh": 44.0, "N": 6.0}, "the perfect crystal": "RhSi (MnP type), Pnma (62)", "series": ["The residual resistivity of RhSi (MnP type) with N on sites of Rh", "The residual resistivity of RhSi (MnP type) with defects, about 6 for each 100 of all the crystal's sites", "The residual resistivity of silicides with N on sites of the other element, about 6 for each 100 of all the crystal's sites"], "method": "The Kubo–Greenwood formula, summed by our own script on the levels and velocities of plane-wave PAW DFT in VASP 6.6.1, in r²SCAN, PBEsol and LDA, all on structures that PBEsol relaxed at 520 eV on 2×2×2 k-points. Each method has one self-consistent run on each cell, on 8 other inequivalent k-points, at 400 eV, with a Gaussian smearing of 0.1 eV and the PBE PAW datasets N, Si and Rh. The runs have no spin, and no moments were tried. A periodic cell conducts perfectly by itself, so each one's conductivity, as a mean over directions, was summed with an added scattering rate η of 0.1 to 0.5 eV (a Lorentzian's half width), and fitted to 1/(ρ + aη) + cη. The result is the cells' mean ρ, and the extrapolation is our own. The atoms are at rest, so it leaves out phonons, as well as grain boundaries, surfaces, spin–orbit coupling and localisation beyond the cell.", "structures found by": "Three supercells of different shapes each had 100 Si and 100 Rh sites. In each, 12 random Rh atoms were replaced by N. Each cell was shaken and relaxed on the learned potential PET-MAD, and PBEsol then relaxed its atoms and its cell. The disorder is frozen in, and wasn't annealed. We didn't calculate whether the crystal would hold so much, or would hold it in this form, so a real film may instead have other defects, clusters or a second phase.", "our tests": "We compared about 680 of our results with about 3 defects for each 100 sites, in PBEsol, with the dilute limit by another method and program, which they needn't match exactly. In hosts with ample carriers, about 530 defects with no spin gave a median of 0.99 times that limit, with four fifths between 0.78 and 1.22 times, and all between 0.3 and 2.5. Another 70 weak scatterers, whose limit is under 5 µΩ·cm, gave 0.8 to 2.3 times, and 34 that were run with spin 0.2 to 1.9. In semimetals and other hosts with few carriers, 46 gave 0.1 to 3.3 times. That leaves out the cases that we call unresolved and ten whose guests lay in another place, and no larger amount was compared. The functionals share these errors, so their spread is no bound on them.", "lab check": "This method narrowly passed its lab check on crystals. r²SCAN (or PBEsol, for three with moments) was off by a factor of 1.32 on average, where our limit for passing is 1.35, against the measured residual resistivities of 21 crystals with 2 to 26% of vacancies or solutes. It gave 0.6 to 1.3 times the measured value, but 3.5 times for one nitride whose perfect crystal is unstable. It put in the right order all ten pairs that differ only in amount, and whose measured values differ by over 20%. None had interstitials or exchanged atoms, and none was of NiAl, TiN, Ru, Mo, Rh or Ir.", "doubts": ["The perfect crystal should give zero, but gives 27 µΩ·cm in r²SCAN, 33 µΩ·cm in PBEsol and 33 µΩ·cm in LDA, as the fit can take low transitions between a crystal's own bands for scattering. This value may be too high by about as much.", "Some of these results are doubtful; see the notes after them."], "results": {"r²SCAN": {"the residual resistivity, in µΩ·cm": 303, "the same from each cell alone, µΩ·cm": [308, 300, 302], "the same from η of 0.2 to 0.6 eV, µΩ·cm": 314, "the same for the perfect crystal, which should give zero, µΩ·cm": 27.4, "states at the Fermi level, per eV and atom": 0.29, "the perfect crystal's states there": 0.26}, "PBEsol": {"the residual resistivity, in µΩ·cm": 291, "the same from each cell alone, µΩ·cm": [289, 285, 298], "the same from η of 0.2 to 0.6 eV, µΩ·cm": 302, "the same for the perfect crystal, which should give zero, µΩ·cm": 32.6, "states at the Fermi level, per eV and atom": 0.31, "the perfect crystal's states there": 0.28}, "LDA": {"the residual resistivity, in µΩ·cm": 287, "the same from each cell alone, µΩ·cm": [285, 280, 296], "the same from η of 0.2 to 0.6 eV, µΩ·cm": 298, "the same for the perfect crystal, which should give zero, µΩ·cm": 32.6, "states at the Fermi level, per eV and atom": 0.31, "the perfect crystal's states there": 0.28}}, "the methods' range, as % of their mean": 5, "the resistivity over the number of defects for each 100 of all the sites, µΩ·cm": {"r²SCAN": 50, "PBEsol": 48, "LDA": 48}, "each element's rough share of the states at the Fermi level within the atoms' spheres, in r²SCAN, %": {"Si": 12, "Rh": 86, "N": 2}, "the relaxed cells, in PBEsol": {"density, g/cm³": 7.44, "the perfect crystal's density, g/cm³": 8.05, "swelling over the perfect crystal with as many sites, % by volume (unsure by 0.5 points or more)": -0.6, "the largest principal strain of any cell against the perfect crystal, at equal volumes, % (unsure by up to 2 points)": 0.3, "rms move of the atoms from their sites, Å": 0.32, "shortest and typical distance from an atom of the first element to the nearest of the second, Å": {"N–N": [2.5, 2.87], "N–Rh": [2.09, 2.35], "N–Si": [1.71, 1.77], "Rh–Rh": [2.71, 2.83], "Rh–Si": [2.27, 2.38], "Si–Si": [2.54, 2.64]}}, "the first cell": {"vectors, Å": [[-5.522, 12.209, -0.005], [-11.042, -6.101, -6.383], [-5.497, -3.046, 12.72]], "atoms, Å": [["N", -10.68, -2.34, -3.84], ["N", -11.6, 3.77, -4.13], ["N", -10.15, 5.27, 11.13], ["N", -10.85, -5.3, 8.77], ["N", -8.81, 8.47, 5.32], ["N", -8.26, 6.98, 7.25], ["N", -11.0, 6.8, 8.91], ["N", -16.05, 5.37, -2.31], ["N", -18.81, 3.86, 0.7], ["N", -13.4, -3.7, -0.8], ["N", -11.33, -4.16, -2.25], ["N", -10.52, -0.8, 4.1], ["Si", -7.17, -2.29, -0.41], ["Si", -14.79, -3.76, 6.67], ["Si", -10.21, -2.64, -2.14], ["Si", -12.01, -3.92, 9.02], ["Si", -7.3, 0.77, -0.35], ["Si", -14.84, -0.72, 6.74], ["Si", -10.02, 0.72, -2.85], ["Si", -12.04, -0.76, 9.18], ["Si", -12.7, 0.72, 5.96], ["Si", -14.95, 2.32, 0.34], ["Si", -15.63, 0.78, 3.5], ["Si", -12.13, 2.29, 2.83], ["Si", -7.31, 3.78, -0.35], ["Si", -14.87, 2.2, 6.73], ["Si", -10.08, 3.78, -2.94], ["Si", -12.06, 2.28, 9.2], ["Si", -12.8, 3.81, 6.04], ["Si", -14.93, 5.38, 0.34], ["Si", -15.61, 3.83, 3.48], ["Si", -12.09, 5.35, 2.86], ["Si", -7.2, 6.89, -0.46], ["Si", -14.88, 5.31, 6.68], ["Si", -10.06, 6.86, -2.87], ["Si", -12.21, 5.54, 8.87], ["Si", -12.79, 6.86, 6.09], ["Si", -9.31, -3.84, 0.29], ["Si", -10.03, -5.38, 3.5], ["Si", -11.99, 8.4, 2.82], ["Si", -7.17, 9.92, -0.48], ["Si", -9.33, -3.73, 6.66], ["Si", -4.51, -2.28, -2.4], ["Si", -11.98, 8.32, 9.08], ["Si", -7.2, -2.28, 5.99], ["Si", -9.26, -0.78, 0.35], ["Si", -9.99, -2.39, 3.51], ["Si", -6.49, -0.72, 2.82], ["Si", -1.76, 0.82, -0.37], ["Si", -9.32, -0.76, 6.67], ["Si", -10.0, -2.28, 9.85], ["Si", -6.5, -0.77, 9.18], ["Si", -7.24, 0.75, 6.02], ["Si", -9.35, 2.26, 0.34], ["Si", -10.07, 0.82, 3.54], ["Si", -6.57, 2.31, 2.87], ["Si", -7.16, 0.79, 12.43], ["Si", -9.31, 2.27, 6.71], ["Si", -9.99, 0.75, 9.87], ["Si", -6.52, 2.24, 9.19], ["Si", -7.31, 3.82, 6.05], ["Si", -9.31, 5.34, 0.32], ["Si", -10.09, 3.82, 3.54], ["Si", -6.58, 5.28, 2.85], ["Si", -18.25, -2.29, 5.99], ["Si", -9.24, 5.46, 6.89], ["Si", -10.05, 3.82, 10.01], ["Si", -17.52, -0.83, 2.73], ["Si", -7.63, 7.1, 5.52], ["Si", -9.22, 8.37, 0.36], ["Si", -10.02, 6.8, 3.55], ["Si", -6.59, 8.37, 2.8], ["Si", -18.24, 0.74, 5.96], ["Si", -9.03, 8.64, 7.14], ["Si", -10.03, 6.86, 10.33], ["Si", -17.62, 2.32, 2.84], ["Si", -7.46, 9.73, 5.31], ["Si", -3.75, -0.71, 0.35], ["Si", -4.44, -2.19, 3.51], ["Si", -17.54, 5.41, -3.54], ["Si", -18.3, 3.84, 6.0], ["Si", -3.43, -0.78, 6.78], ["Si", -4.38, -2.31, 9.78], ["Si", -17.63, 5.45, 2.75], ["Si", -12.32, -5.05, -0.96], ["Si", -3.79, 2.33, 0.34], ["Si", -4.45, 0.91, 3.56], ["Si", -11.92, -3.65, -3.95], ["Si", -12.75, -5.33, 6.11], ["Si", -14.79, -3.86, 0.25], ["Si", -15.5, -5.33, 3.52], ["Si", -12.05, -3.8, 2.79], ["Si", -12.78, -2.14, -0.36], ["Si", -3.8, 5.31, 0.31], ["Si", -4.42, 3.77, 3.6], ["Si", -11.89, -0.98, -3.63], ["Si", -12.69, -2.21, 5.93], ["Si", -14.88, -0.77, 0.3], ["Si", -15.51, -2.29, 3.49], ["Si", -12.04, -0.76, 2.89], ["Si", -12.85, 0.82, -0.37], ["Si", -4.01, 8.31, 0.17], ["Si", -15.54, 0.73, -2.9], ["Si", -12.07, 2.16, -3.53], ["Si", -12.84, 3.82, -0.38], ["Si", -20.28, 2.27, 6.71], ["Si", -15.59, 3.73, -2.86], ["Si", -12.09, 5.37, -3.55], ["Si", -12.79, 6.84, -0.33], ["Si", -14.85, -6.88, 6.69], ["Si", -10.01, -5.23, -2.93], ["Si", -11.99, 8.54, -3.69], ["Rh", -14.0, -5.31, 8.22], ["Rh", -8.27, -0.79, -1.94], ["Rh", -5.51, -0.58, -1.19], ["Rh", -13.76, -2.27, 8.24], ["Rh", -8.33, 2.28, -1.92], ["Rh", -16.53, -2.34, 7.63], ["Rh", -5.56, 2.29, -1.3], ["Rh", -13.92, 0.77, 1.84], ["Rh", -13.86, 2.28, 4.44], ["Rh", -16.84, 0.82, 1.23], ["Rh", -11.1, 2.36, 5.11], ["Rh", -13.76, 0.75, 8.25], ["Rh", -8.33, 5.32, -1.92], ["Rh", -5.58, 5.22, -1.27], ["Rh", -13.88, 3.82, 1.86], ["Rh", -13.84, 5.31, 4.45], ["Rh", -16.75, 3.85, 1.23], ["Rh", -11.07, 5.4, 5.23], ["Rh", -13.8, 3.75, 8.23], ["Rh", -8.25, 8.38, -1.96], ["Rh", -16.54, 3.81, 7.62], ["Rh", -13.77, 6.87, 1.92], ["Rh", -8.24, -3.82, 4.47], ["Rh", -11.02, -5.29, 1.11], ["Rh", -10.91, 8.44, 5.04], ["Rh", -14.11, 6.89, 8.19], ["Rh", -8.23, -3.77, 10.76], ["Rh", -11.02, 8.57, 11.49], ["Rh", -8.2, -2.32, 1.88], ["Rh", -8.28, -0.75, 4.47], ["Rh", -10.99, -2.28, 1.23], ["Rh", -5.47, -0.72, 5.09], ["Rh", -8.22, -2.28, 8.24], ["Rh", -8.28, -0.72, 10.8], ["Rh", -11.0, -2.19, 7.57], ["Rh", -16.57, -6.82, 5.08], ["Rh", -8.28, 0.77, 1.9], ["Rh", -8.38, 2.26, 4.47], ["Rh", -11.1, 0.77, 1.3], ["Rh", -5.61, 2.32, 5.09], ["Rh", -8.22, 0.73, 8.25], ["Rh", -8.28, 2.29, 10.82], ["Rh", -10.97, 0.77, 7.61], ["Rh", -16.56, -3.81, 5.08], ["Rh", -8.32, 3.78, 1.88], ["Rh", -8.35, 5.21, 4.42], ["Rh", -11.08, 3.81, 1.29], ["Rh", -5.58, 5.32, 5.07], ["Rh", -8.26, 3.74, 8.27], ["Rh", -19.14, -0.79, 4.35], ["Rh", -11.02, 3.82, 7.75], ["Rh", -16.53, -0.78, 5.1], ["Rh", -8.26, 6.84, 1.93], ["Rh", -11.01, 6.8, 1.31], ["Rh", -16.66, 2.18, -1.32], ["Rh", -19.33, 2.34, 4.39], ["Rh", -16.6, 2.31, 5.11], ["Rh", -8.21, 9.95, 1.89], ["Rh", -2.73, -0.57, 4.35], ["Rh", -5.44, -2.27, 1.26], ["Rh", -13.82, -6.87, 4.41], ["Rh", -5.41, -2.27, 7.62], ["Rh", -16.61, 5.33, 5.09], ["Rh", -2.74, 0.81, 1.87], ["Rh", -5.51, 0.85, 1.31], ["Rh", -13.79, -5.21, 1.95], ["Rh", -13.79, -3.77, 4.46], ["Rh", -5.45, 0.74, 7.65], ["Rh", -11.05, -3.92, 5.09], ["Rh", -13.79, -2.25, -4.47], ["Rh", -13.8, -0.67, -1.99], ["Rh", -5.54, 3.82, 1.29], ["Rh", -11.06, -0.68, -1.2], ["Rh", -13.76, -2.21, 1.9], ["Rh", -13.81, -0.71, 4.44], ["Rh", -16.53, -2.36, 1.22], ["Rh", -13.8, 0.77, -4.58], ["Rh", -13.88, 2.32, -1.95], ["Rh", -5.53, 6.79, 1.24], ["Rh", -11.1, 2.3, -1.28], ["Rh", -13.79, 3.71, -4.58], ["Rh", -13.87, 5.37, -1.9], ["Rh", -5.49, 9.88, 1.22], ["Rh", -11.09, 5.28, -1.3], ["Rh", -13.75, 6.89, -4.48], ["Rh", -8.2, -3.83, -1.93], ["Rh", -11.01, -5.41, -5.17], ["Rh", -11.0, 8.21, -1.18]]}, "notes_on_the_results": {"doubts": ["Above about 300 µΩ·cm, localisation and the functionals' too small gaps matter, so the true value may be far higher.", "The perfect crystal has few or slow carriers, which so few k-points sample poorly, so with few or weak defects the value may be off severalfold.", "In the relaxation up to 16 of a cell's atoms on sites moved by over 0.6 Å, so many of its defects may have changed their form, and the name says only how they began."]}, "run_times": ["relaxations with the learned potential PET-MAD, and not DFT, 4 runs (200 atoms): 24 to 111 s each on 4 vCPUs (AMD EPYC, Intel Xeon).", "PBEsol relaxation, in VASP, 6 runs (200 atoms): 1,574 to 4,401 s each on 32 vCPUs (AMD EPYC, Intel Xeon).", "r²SCAN single point with optical matrix elements, in VASP, 6 runs (200 atoms): 1,548 to 2,602 s each on 32 vCPUs (AMD EPYC, Intel Xeon).", "PBEsol single point with optical matrix elements, in VASP, 6 runs (200 atoms): 780 to 1,414 s each on 32 vCPUs (AMD EPYC, Intel Xeon).", "LDA single point with optical matrix elements, in VASP, 6 runs (200 atoms): 818 to 1,492 s each on 32 vCPUs (AMD EPYC)."]}